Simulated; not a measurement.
{"material": "amorphous Mg₀.₇La₀.₃O₁.₁₅ on GaN", "family": "amorphous insulators on GaN and silicon carbide", "design": {"channel": "GaN", "host": "Mg", "guest": "La", "share": 0.3, "nitrogen": 0}, "what": "one cell of amorphous Mg₀.₇La₀.₃O₁.₁₅", "formula": "La16Mg37O61", "method": "Quenched from the melt with the learned potential PET-MAD, which also gave the vibrations, and relaxed with its cell in r²SCAN (our DFT code). The gap with vibrations is from one snapshot, so its difference from the gap at rest is noisy. A gap is at Γ. It passes over one filled level for every 20 anions, and up to as many empty ones that are spread over fewer than ten atoms. The optical permittivity is from r²SCAN in VASP.", "check_against_measurements": {"summary": "Barriers for holes were compared with 18 photoemission values from three groups, mostly of simple oxides on GaN. A change of insulator within one group's values was 0.63 eV off, against 1.03 eV for predicting no change, but among the metal oxides alone it was hardly better than predicting no change. Barriers for electrons failed the same check (1.6 eV off, no better than no change), and oxynitrides, the interface's own dipole and the other properties are unchecked.", "properties": {"barrier for holes": {"bar": "missed, with an error in a change of 0.63 eV, where 0.5 was allowed and predicting no change gives 1.03", "least_change_taken_as_resolved": "0.65 eV"}}, "failed": {"barrier for electrons": "an error in a change of 1.63 eV, against a bar of 0.50 and 1.60 for predicting no change"}}, "known_limit": "Against 12 measured cases on GaN and SiC, ten of this method's conduction edges were within about 0.8 eV, as often high as low. MgO's was about 3 eV too low, and that of an oxide of Al and Ti 1.5 eV too high. So a change in the barrier for electrons between insulators was no better than predicting none.", "caveats": ["By our own rule, a cell is partly crystallised if its cations' strongest Bragg peak is over half a perfect crystal's. Glassy ones have 0.15 to 0.4 of it, and some lie between.", "The hybrid's gaps of these glasses can miss those of real films by about 2 eV either way. Silica's is 9.9 eV against a measured 8.9 (Afanas'ev and Stesmans, 2000), and MgO's barriers on GaN are 2.3 eV for holes and 0.1 for electrons, against a measured 1.2 and 2.8 (Supardan and colleagues, 2019)."], "quench_ps": 13.8, "partly_crystallised": false, "density_g_cm3": 4.261, "optical_permittivity_zz": 3.371, "gap_ev": {"r2scan": 3.656, "hse06": 4.597, "dielectric_dependent_pbe0": 5.74, "dielectric_dependent_pbe0_with_vibrations": 5.467}, "cations": {"La": {"anions_around": 6.688, "median_bond_angstrom": 2.482}, "Mg": {"anions_around": 4.324, "median_bond_angstrom": 2.0}}, "largest_force_left_ev_angstrom": 0.016, "structure_from_learned_potential": {"lattice_angstrom": [[11.686, 0.0, 0.0], [0.0, 11.686, 0.0], [0.0, 0.0, 11.686]], "sites_fractional": [["Mg", 0.2468, 0.3134, 0.4568], ["La", 0.5263, 0.3953, 0.2778], ["La", 0.2005, 0.8841, 0.4243], ["La", 0.8953, 0.9286, 0.4395], ["Mg", 0.3625, 0.9114, 0.0604], ["O", 0.3927, 0.9597, 0.8409], ["O", 0.2555, 0.2546, 0.6187], ["O", 0.313, 0.9153, 0.2284], ["Mg", 0.1159, 0.7501, 0.6773], ["Mg", 0.1575, 0.9649, 0.1643], ["O", 0.5814, 0.8074, 0.2493], ["O", 0.3711, 0.2383, 0.8801], ["La", 0.9794, 0.4577, 0.7512], ["O", 0.1736, 0.1028, 0.799], ["O", 0.2058, 0.5985, 0.0809], ["O", 0.8365, 0.0378, 0.2744], ["O", 0.4068, 0.7738, 0.4715], ["O", 0.543, 0.8819, 0.6664], ["O", 0.055, 0.8407, 0.5513], ["La", 0.8941, 0.8865, 0.1362], ["O", 0.697, 0.9265, 0.0434], ["Mg", 0.4443, 0.4002, 0.5368], ["La", 0.2974, 0.5371, 0.7236], ["La", 0.0727, 0.5244, 0.4447], ["Mg", 0.728, 0.2179, 0.7494], ["Mg", 0.597, 0.0578, 0.0889], ["Mg", 0.4816, 0.2702, 0.758], ["O", 0.8118, 0.6917, 0.0881], ["Mg", 0.5224, 0.0224, 0.7621], ["La", 0.6123, 0.1548, 0.4594], ["O", 0.9655, 0.3759, 0.5609], ["Mg", 0.3249, 0.0875, 0.9321], ["Mg", 0.4463, 0.8675, 0.3241], ["O", 0.4541, 0.4204, 0.6983], ["O", 0.994, 0.0864, 0.5819], ["O", 0.6901, 0.0528, 0.7821], ["O", 0.4153, 0.2672, 0.4241], ["Mg", 0.1576, 0.1161, 0.6054], ["O", 0.7979, 0.5761, 0.7906], ["Mg", 0.8471, 0.6431, 0.2868], ["O", 0.2096, 0.1335, 0.4315], ["Mg", 0.6959, 0.9503, 0.6409], ["O", 0.0887, 0.5908, 0.6461], ["Mg", 0.2335, 0.2613, 0.7842], ["Mg", 0.6564, 0.772, 0.0913], ["O", 0.5726, 0.4082, 0.0734], ["O", 0.9881, 0.5607, 0.2473], ["O", 0.1676, 0.1437, 0.1806], ["O", 0.209, 0.9669, 0.0002], ["Mg", 0.1146, 0.6628, 0.2068], ["Mg", 0.7626, 0.1779, 0.2158], ["O", 0.3685, 0.7661, 0.9871], ["O", 0.5942, 0.6383, 0.0126], ["O", 0.4353, 0.0134, 0.4209], ["O", 0.6537, 0.6811, 0.513], ["O", 0.8833, 0.5952, 0.457], ["Mg", 0.36, 0.1376, 0.5347], ["Mg", 0.9835, 0.9437, 0.6734], ["O", 0.7057, 0.5475, 0.2737], ["Mg", 0.1923, 0.3187, 0.1766], ["O", 0.6988, 0.9775, 0.4734], ["O", 0.0774, 0.8095, 0.1249], ["O", 0.3858, 0.4948, 0.9243], ["O", 0.9111, 0.2642, 0.1923], ["O", 0.1613, 0.4071, 0.8212], ["Mg", 0.6982, 0.5365, 0.1062], ["Mg", 0.689, 0.3221, 0.9931], ["O", 0.4548, 0.5854, 0.2954], ["La", 0.1593, 0.7514, 0.953], ["Mg", 0.0811, 0.0081, 0.9007], ["Mg", 0.1446, 0.484, 0.9728], ["O", 0.3582, 0.3222, 0.1592], ["O", 0.4954, 0.1422, 0.6448], ["O", 0.0776, 0.8799, 0.7929], ["Mg", 0.9462, 0.4278, 0.1584], ["O", 0.5861, 0.4369, 0.4692], ["O", 0.5993, 0.0828, 0.2524], ["La", 0.3675, 0.1248, 0.2547], ["Mg", 0.4185, 0.7895, 0.8243], ["Mg", 0.5232, 0.7269, 0.5967], ["Mg", 0.6832, 0.9388, 0.3033], ["O", 0.2998, 0.4875, 0.5051], ["O", 0.6959, 0.2868, 0.3239], ["O", 0.8384, 0.8731, 0.6455], ["Mg", 0.8651, 0.5985, 0.9535], ["O", 0.7535, 0.2365, 0.5821], ["O", 0.8921, 0.2607, 0.7926], ["O", 0.8204, 0.4395, 0.0273], ["O", 0.4813, 0.6567, 0.7397], ["O", 0.0273, 0.5938, 0.9105], ["O", 0.7306, 0.167, 0.0383], ["La", 0.9463, 0.2332, 0.9956], ["La", 0.5855, 0.5231, 0.8352], ["La", 0.4078, 0.604, 0.0897], ["Mg", 0.6013, 0.6605, 0.3501], ["O", 0.4339, 0.062, 0.0644], ["O", 0.6251, 0.314, 0.8384], ["O", 0.2763, 0.9863, 0.6001], ["O", 0.8199, 0.8083, 0.3062], ["O", 0.2639, 0.7558, 0.7552], ["O", 0.1891, 0.6818, 0.3579], ["O", 0.1368, 0.3516, 0.3352], ["La", 0.0363, 0.1675, 0.3287], ["La", 0.7714, 0.416, 0.4526], ["O", 0.0598, 0.9593, 0.3087], ["Mg", 0.4201, 0.3451, 0.0023], ["La", 0.8131, 0.6818, 0.6162], ["Mg", 0.4259, 0.9229, 0.558], ["Mg", 0.3383, 0.6235, 0.4077], ["Mg", 0.7668, 0.029, 0.9299], ["Mg", 0.9159, 0.2277, 0.6223], ["Mg", 0.2468, 0.94, 0.7564], ["O", 0.078, 0.368, 0.0655], ["O", 0.9337, 0.0302, 0.9705]]}, "structure_after_r2scan": {"lattice_angstrom": [[11.875, -0.204, -0.144], [-0.204, 11.739, -0.175], [-0.144, -0.175, 11.464]], "sites_fractional": [["Mg", 0.2513, 0.3171, 0.4614], ["La", 0.5306, 0.3991, 0.2791], ["La", 0.1967, 0.882, 0.4204], ["La", 0.8917, 0.9323, 0.4422], ["Mg", 0.364, 0.915, 0.0602], ["O", 0.3937, 0.9643, 0.8418], ["O", 0.2587, 0.2537, 0.6228], ["O", 0.3105, 0.9173, 0.2282], ["Mg", 0.1174, 0.7478, 0.6703], ["Mg", 0.1569, 0.9626, 0.161], ["O", 0.5743, 0.8064, 0.2439], ["O", 0.3707, 0.2391, 0.8815], ["La", 0.9808, 0.4574, 0.7468], ["O", 0.1701, 0.102, 0.8012], ["O", 0.2097, 0.6014, 0.0824], ["O", 0.8397, 0.0386, 0.2749], ["O", 0.4044, 0.7807, 0.4694], ["O", 0.5389, 0.8837, 0.6721], ["O", 0.049, 0.8367, 0.5478], ["La", 0.8967, 0.8805, 0.1362], ["O", 0.6959, 0.9264, 0.0461], ["Mg", 0.4531, 0.4089, 0.5366], ["La", 0.2998, 0.535, 0.7235], ["La", 0.0729, 0.522, 0.4415], ["Mg", 0.7274, 0.2184, 0.7492], ["Mg", 0.5963, 0.0564, 0.0888], ["Mg", 0.4778, 0.2689, 0.7575], ["O", 0.8098, 0.6942, 0.0816], ["Mg", 0.5254, 0.0263, 0.7681], ["La", 0.6086, 0.1491, 0.4571], ["O", 0.9698, 0.3648, 0.5539], ["Mg", 0.3262, 0.09, 0.9339], ["Mg", 0.4473, 0.8748, 0.3247], ["O", 0.454, 0.4185, 0.7013], ["O", 0.9965, 0.0827, 0.5804], ["O", 0.6909, 0.0544, 0.7845], ["O", 0.4167, 0.2712, 0.4259], ["Mg", 0.1594, 0.1143, 0.6058], ["O", 0.7981, 0.5727, 0.7861], ["Mg", 0.8462, 0.6408, 0.2944], ["O", 0.212, 0.1333, 0.4278], ["Mg", 0.6937, 0.9462, 0.6424], ["O", 0.0934, 0.5866, 0.6437], ["Mg", 0.2316, 0.2624, 0.7896], ["Mg", 0.6561, 0.7714, 0.0876], ["O", 0.5735, 0.4067, 0.0735], ["O", 0.9846, 0.5644, 0.2466], ["O", 0.1631, 0.1434, 0.1739], ["O", 0.2127, 0.9633, 0.9975], ["Mg", 0.113, 0.6631, 0.2034], ["Mg", 0.7656, 0.1761, 0.2175], ["O", 0.372, 0.769, 0.9848], ["O", 0.5933, 0.6347, 0.0096], ["O", 0.4321, 0.019, 0.4243], ["O", 0.6517, 0.6975, 0.5128], ["O", 0.8833, 0.5881, 0.4617], ["Mg", 0.359, 0.1404, 0.5358], ["Mg", 0.9864, 0.9406, 0.6756], ["O", 0.7019, 0.5515, 0.2726], ["Mg", 0.1917, 0.3199, 0.1762], ["O", 0.6971, 0.9762, 0.4733], ["O", 0.0758, 0.8065, 0.1193], ["O", 0.3835, 0.4938, 0.9267], ["O", 0.9108, 0.2683, 0.1989], ["O", 0.1592, 0.407, 0.8194], ["Mg", 0.6983, 0.5386, 0.1033], ["Mg", 0.6876, 0.3205, 0.9947], ["O", 0.4559, 0.5842, 0.2993], ["La", 0.1642, 0.7491, 0.9489], ["Mg", 0.0819, 0.0055, 0.9046], ["Mg", 0.1442, 0.4834, 0.9743], ["O", 0.356, 0.3232, 0.1611], ["O", 0.4934, 0.1375, 0.6469], ["O", 0.0793, 0.8742, 0.7934], ["Mg", 0.9445, 0.4285, 0.1557], ["O", 0.598, 0.4399, 0.4793], ["O", 0.6023, 0.0741, 0.2554], ["La", 0.3607, 0.1302, 0.2555], ["Mg", 0.4204, 0.7939, 0.8198], ["Mg", 0.5197, 0.7315, 0.5942], ["Mg", 0.685, 0.9353, 0.2978], ["O", 0.3075, 0.4909, 0.5079], ["O", 0.6904, 0.2849, 0.3193], ["O", 0.8368, 0.877, 0.6527], ["Mg", 0.8669, 0.5957, 0.9525], ["O", 0.7563, 0.2323, 0.5805], ["O", 0.8932, 0.2605, 0.7942], ["O", 0.8185, 0.4409, 0.0283], ["O", 0.4797, 0.6569, 0.737], ["O", 0.0269, 0.5898, 0.9127], ["O", 0.73, 0.1665, 0.0379], ["La", 0.9439, 0.2296, 0.9945], ["La", 0.5855, 0.5229, 0.8312], ["La", 0.41, 0.6106, 0.0899], ["Mg", 0.6038, 0.6677, 0.3469], ["O", 0.4345, 0.0675, 0.0683], ["O", 0.6255, 0.3141, 0.8352], ["O", 0.2711, 0.9849, 0.5997], ["O", 0.8139, 0.8049, 0.3056], ["O", 0.2647, 0.7576, 0.7508], ["O", 0.1891, 0.6799, 0.3593], ["O", 0.1412, 0.3529, 0.3377], ["La", 0.0386, 0.1661, 0.3273], ["La", 0.7766, 0.4062, 0.4548], ["O", 0.0559, 0.9567, 0.304], ["Mg", 0.4197, 0.3484, 0.0052], ["La", 0.8097, 0.6843, 0.6165], ["Mg", 0.4222, 0.9294, 0.5636], ["Mg", 0.3385, 0.6263, 0.407], ["Mg", 0.767, 0.026, 0.9328], ["Mg", 0.9167, 0.2204, 0.6223], ["Mg", 0.2463, 0.9391, 0.7589], ["O", 0.0761, 0.3684, 0.0658], ["O", 0.9347, 0.0274, 0.9713]]}, "run_times": ["r²SCAN and HSE06 on the channel's crystal in our DFT code (4 atoms): 11 s on 16 vCPUs (Intel Xeon).", "melt, quench and vibrations of the glass with PET-MAD, 6 runs (114 atoms): 1,351 to 1,488 s each on 4 vCPUs (Intel Xeon).", "r²SCAN relaxation of the glass in our DFT code, 6 runs (114 atoms): 117 to 315 s each on 16 vCPUs (AMD EPYC, Intel Xeon).", "levels of the glass in our DFT code, once with HSE06 and twice with dielectric-dependent PBE0, 6 runs (114 atoms): 293 to 577 s each on 16 vCPUs (AMD EPYC, Intel Xeon).", "melt and quench of the insulator on the channel with PET-MAD, 10 runs (293 atoms): 881 to 1,518 s each on 16 vCPUs (AMD EPYC, Intel Xeon).", "r²SCAN relaxation of the stack in our DFT code, 10 runs (383 atoms): 364 to 994 s each on 16 vCPUs (AMD EPYC, Intel Xeon)."]}